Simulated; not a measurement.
{"formula": "Sc4FePd3", "space_group": "P4/mmm", "property": "optical response and colour of a metal", "method": {"name": "r²SCAN", "program": "dft", "known_error": "In our tests on 21 metals, its reflectance near 633 nm missed the measured one by 4 percentage points in the median, but by 19 to 28 in copper, TiN and AuAl₂, and in an earlier test by 38 in VN."}, "notes": ["The spectrum is that of independent particles, without local fields or spin–orbit coupling. The free electrons' damping isn't calculated, but taken as 0.1 eV. The transitions between bands are smeared by 0.1 eV, and their lifetimes, which would smooth peaks and dips, are left out.", "A reflectance is a flat surface's at normal incidence, and the colour is that of its mirror reflection in daylight. They and ε are means over polarisations. The film is free-standing and has that mean ε, and the sunlight is AM1.5G. The sphere is far smaller than the wavelength, and a value for a range is a mean over photon energy. The dip is the lowest clear local minimum from 390 to 750 nm, and its place is only rough.", "These are the figures of the magnetic order that is given, and can change much with that order. The plasma energy and colour can be far off if the moments are false.", "The lowest plasmon is taken as the first energy at which ε₁ rises through zero with an ε₂ under 2, or under 5 if that zero is sharp. The strongest peak of energy loss can lie far higher. Over 8 eV ε₁ often grazes zero, so the plasmon can be many eV wide, and another zero could have counted. Its energy hasn't been tested against measurement.", "The remaining notes are on the crystal's structure and ground state.", "r²SCAN puts the magnetic metals Cr, Fe and Co too low in energy beside many of their compounds, so one that has been made can seem unstable, most of all where that element is among its competing phases.", "r²SCAN can give a metal moments that are too large, or that the real one lacks, and can choose the wrong order."], "caution": "The crystal's structure or ground state is in some doubt; see the notes after the results.", "structure": {"cell": {"a": 3.278, "c": 13.019}, "sites": [["Sc", "2g", 0, 0, 0.1187], ["Sc", "2g", 0, 0, 0.3734], ["Fe", "1c", 0.5, 0.5, 0], ["Pd", "1d", 0.5, 0.5, 0.5], ["Pd", "2h", 0.5, 0.5, 0.252]], "relaxed_in": "r²SCAN", "starting_structure": "a calculated one from the Alexandria database"}, "values": {"unscreened_plasma_energy_of_free_electrons_eV": 5.45, "least_unscreened_plasma_energy_over_polarisations_eV": 4.54, "polarisation_of_plasmon_and_onset": "across c", "lowest_plasmon_eV": 11.1, "interband_onset_eV": null, "reflectance_percent": {"450 nm": 37, "550 nm": 46, "633 nm": 57, "650 nm": 59}, "permittivity_at_633_nm": {"ε1": -5.4, "ε2": 9.3}, "dip_in_reflectance": {"wavelength_nm": 400, "reflectance_percent": 30}, "interband_ε2": {"0.5 eV": 37, "0.75 eV": 24, "1 eV": 25, "1.25 eV": 19, "1.5 eV": 14, "2 eV": 8.8, "3 eV": 6.4, "5 eV": 12}, "plasmonic_quality_−ε1/ε2_at_633_nm": 0.58, "colour_CIELAB": {"L*": 74, "a*": 5, "b*": 12, "C*": 13}, "sunlight_absorbed_by_an_opaque_piece_percent": 39, "daylight_through_a_10_nm_film_percent": 45, "width_of_hyperbolic_range_eV": 0.0, "absorption_of_a_small_sphere_in_water_um2_per_um3": {"400 to 700 nm": 28, "700 to 1350 nm": 6.3}, "mean_interband_ε2_from_800_to_2500_nm": 23}, "ground_state": {"method": "r²SCAN", "program": "dft", "energy_above_hull_meV_per_atom": 54, "magnetic_order": "ferromagnetic", "kind_of_order_is_decided_in_this_method": false}, "notes_on_the_results": {"notes": ["The free electrons' plasma energy is 5.45 eV (5.8 across c and 4.5 along c). The plasmon is given for light polarised across c, where the crystal conducts best. That polarisation's ε₁ first rises through zero at 2.58 eV, but with an ε₂ of 7.2 that is too damped to count as a plasmon. The lowest zero that is sharp, or has little loss, is the plasmon at 11.10 eV.", "Up to 8 eV, the mean ε₂ of the transitions between bands has a local peak of 13 at 4.8 eV. For light polarised across c, the ε₂ of the transitions between bands is already over 1 at 0.3 eV, the lowest energy that is looked at, so no onset is given. A clear window, in which it stays under 1 just above the plasmon, is looked for only where the plasmon lies under 5 eV.", "Between 0.5 and 5 eV, a small sphere of it in water absorbs with its most prominent peak at 2.84 eV, where its cross-section for each volume is 33 μm² per μm³ and ε is −1.1 + 7.4i for the polarisation that absorbs most. By 5 eV that cross-section has risen further, to 44. The sphere's plasmon needs ε₁ near −3.5 and a small ε₂.", "From 2.59 eV to 2.92 eV, ε₁ is negative for one polarisation and positive for another. But to count as hyperbolic it has to be larger in size than ε₂ in both, and no such range is 0.05 eV wide. Within that stretch it comes nearest at 2.82 eV, where ε is 1.1 + 6.7i across c and −1.3 + 7.7i along c.", "The remaining notes are on the crystal's structure and ground state.", "The magnetic order is undecided, since the lowest states are too close to rank with confidence."]}, "run_times": {"this_property": ["r²SCAN single point with independent-particle optics (8 atoms, 676 k-points, 338-point k-mesh for the optics, 144 bands, k·p interpolation between the k-points, spin-polarised): 4.6 min on 4 vCPUs (AMD EPYC)."]}}